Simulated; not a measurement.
{"formula": "SrSc(BO3)2", "space_group": "R-3", "property": "Bader charges", "method": {"name": "r²SCAN, with Bader's analysis of the density", "program": "our DFT code", "known_error": "In our tests on over 100 crystals, our DFT code's and VASP's mean charges of an element differed by 0.01 e in the median, and by about 0.3 e at most, in perchlorates, where our DFT code's match a calculation with all the electrons."}, "notes": ["A Bader charge is not an oxidation state: in a salt it's usually smaller, and in an alloy it also counts how the atoms share the space.", "Our own script averages the atoms' charges, and gives any maximum of the density on a bond between two like atoms of a non-metal or metalloid to those atoms.", "Electrons between the atoms, as in an electride, count as an atom's unless the density has a maximum there.", "The remaining notes are on the crystal's structure and ground state.", "r²SCAN can give a metal moments that are too large, or that the real one lacks, and can choose the wrong order."], "caution": "The crystal's structure or ground state is in some doubt; see the notes after the results.", "values": {"mean_charges_e": {"Sr": 1.7, "Sc": 2.18, "B": 2.42, "O": -1.45}, "mean_basin_volumes_Å3": {"Sr": 17.2, "Sc": 8.3, "B": 1.6, "O": 15.6}}, "structure": {"cell": {"a": 5.024, "c": 16.76}, "sites": [["Sr", "3a", 0, 0, 0], ["Sc", "3b", 0, 0, 0.5], ["B", "6c", 0, 0, 0.2399], ["O", "18f", 0.0391, 0.4253, 0.9081]], "relaxed_in": "r²SCAN", "starting_structure": "a calculated one from the Alexandria database"}, "ground_state": {"method": "r²SCAN", "program": "our DFT code", "energy_above_hull_meV_per_atom": 101, "magnetic_order": "ferromagnetic", "kind_of_order_is_decided_in_this_method": false}, "notes_on_the_results": {"notes": ["The remaining notes are on the crystal's structure and ground state.", "The magnetic order is undecided, since a rougher run with opposed spins, which are slight within the atomic spheres, ended near or below parallel spins and wasn't followed up.", "The crystal's carriers and moments are those of holes in its anions' p bands. A functional without exact exchange spreads such holes too far, and so can a hybrid on the same symmetric structure. A real crystal would probably trap them, on single anions or in bonds between two, and not be a magnetic metal."]}, "run_times": {"this_property": ["Our DFT code, r²SCAN single point with Bader charges (10 atoms, 700 k-points, spin-polarised): 24 s on 16 vCPUs (AMD EPYC)."]}}